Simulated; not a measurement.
{"formula": "PtGeO4", "space_group": "P2/m", "property": "band gap", "method": {"name": "HSE06, without phonons or spin–orbit coupling, but for the values that name the coupling", "program": "dft", "known_error": "We have no test on such crystals, and in our tests on nine compounds of Pd, Pt or Ir without moments, none an oxide, fluoride or chloride, HSE06 missed the measured gap by 0.3 eV on average, either way."}, "notes": ["The change that spin–orbit coupling makes to the gap is from HSE06 made self-consistent with it.", "Coordinates of k are in the reciprocal axes of the conventional cell."], "values": {"band_gap_eV": 1.41, "gap_type": "direct", "valence_top_at": "zone-boundary point k = (0.5, 0, −0.5)", "conduction_bottom_at": "zone-boundary point k = (0.5, 0, −0.5)", "least_direct_gap_eV": 1.41, "band_gap_with_spin_orbit_eV": 1.67, "least_direct_gap_with_spin_orbit_eV": 1.67}, "structure": {"cell": {"a": 4.441, "b": 3.027, "c": 4.512, "beta": 90.16}, "sites": [["Pt", "1a", 0, 0, 0], ["Ge", "1h", 0.5, 0.5, 0.5], ["O", "2m", 0.3041, 0, 0.6741], ["O", "2n", 0.2172, 0.5, 0.1892]], "relaxed_in": "r²SCAN", "starting_structure": "a calculated one from the Open Quantum Materials Database"}, "ground_state": {"method": "r²SCAN", "program": "dft", "energy_above_hull_meV_per_atom": 41, "band_gap_eV": 0.39, "band_gap_with_spin_orbit_eV": 0.58, "magnetic_order": "none"}, "run_times": {"this_property": ["HSE06 single point with band energies, 2 runs (6 atoms, bands at 2 k-points): 6 s (54 k-points) and 11 s (216 k-points) on 16 vCPUs (AMD EPYC).", "HSE06+SOC single point with band energies (6 atoms, 54 k-points, bands at 2 k-points): 17 s on 16 vCPUs (AMD EPYC).", "Together these used 9.1 vCPU-minutes."]}}